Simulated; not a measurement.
{"title": "Sc dissolved in Hf", "series": ["Guests in Hf, on the host's site", "Sc in elemental metals, on the host's site"], "method": "Plane-wave PAW DFT in our DFT code, in a neutral periodic cell of the ideal crystal, of fixed size, at 0 K, with no zero-point energy or spin–orbit coupling. The learned potential PET-MAD-S 1.6 proposed starting structures, and gives none of the values. r²SCAN relaxed them with quicker settings: a 2×2×2 k-mesh, a smearing of 0.2 eV, coarser grids, larger cores for a host's late metals, and plane waves that fade out around 390 eV. r²SCAN's energies are single points at those structures, on a 5×5×5 mesh (interpolated from a coarser one) with that cutoff at 390 eV and a search for lower electronic and magnetic states, and are extrapolated from a smearing of 0.1 eV to none. PBEsol, RPBE and optB86b-vdW gave single points on the coarse mesh, with spin only where r²SCAN has moments and with those structures stretched to each one's own lattice, and take r²SCAN's correction for the mesh.", "definitions": "A solution energy is that of putting one guest atom in the crystal, and is positive where that costs energy. The guest comes from hexagonal close-packed Sc. A removed host atom joins the host. A relaxation volume is by how much the defect would swell the crystal at a fixed shape (which the bulk modulus also assumes), from the cell's pressure. The strain energy is roughly what that swelling would take off the solution energy, and hasn't been taken off. A route's highest saddle includes the making of any vacancy, and so is its activation energy in equilibrium, along its easiest direction. Routes and sites that aren't listed aren't compared, and may be lower.", "known_errors": "These solution energies haven't been checked against measurements. In metals, solutes' activation energies by vacancies were on average 6% off the measured ones, and their differences 74%. That misses our mark for the differences. In tests, a final mesh 1.6 times as dense moved 9 solution energies by 0.03 eV on average (0.9% of their size, and 0.06 eV at most). Cells of twice the size moved 15 solution energies by 0.05 eV on average (1.4% of their size, and 0.19 eV at most). VASP in our DFT code's place moved 9 solution energies by 0.01 eV on average (0.3% of their size, and 0.03 eV at most).", "host": {"name": "Hf", "structure": "hexagonal close-packed", "space_group": "P6_3/mmc (194)", "r²SCAN lattice constants, Å": [3.199, 3.199, 5.047], "r²SCAN bulk modulus, GPa": 110, "supercell": "96 sites, at least 12.79 Å from their images"}, "sites": {"on the Hf site": {"solution energy, eV": {"r²SCAN": -0.1, "PBEsol": -0.1, "RPBE": -0.09, "optB86b-vdW": -0.12}, "agreement": "r²SCAN, PBEsol, RPBE and optB86b-vdW put it from -0.12 to -0.09 eV, a spread of 30% of r²SCAN's value.", "in r²SCAN": {"guest's nearest atoms' distances, Å": {"Hf": [3.14, 3.14, 3.14, 3.14, 3.14, 3.15, 3.21, 3.21, 3.21, 3.21, 3.21, 3.21]}, "guest's moment, μB": 0.0, "relaxation volume, Å³": 1.0, "those distances in the perfect crystal, Å": {"Hf": [3.13, 3.13, 3.13, 3.13, 3.13, 3.13, 3.2, 3.2, 3.2, 3.2, 3.2, 3.2]}, "guest's distance from the site, Å": 0.0, "largest move of a host atom, Å": 0.02, "strain energy of the fixed cell, eV": 0.0, "atoms around the guest (x y z from it, Å)": "Hf 0.00 1.86 -2.52; Hf -1.61 -0.93 -2.52; Hf 1.62 -0.94 -2.52; Hf 0.00 1.86 2.53; Hf -1.61 -0.93 2.53; Hf 1.62 -0.93 2.53; Hf 1.60 -2.78 0.00; Hf 3.21 0.00 0.00; Hf 1.60 2.78 0.00; Hf -1.60 -2.78 0.00; Hf -3.21 0.00 0.00; Hf -1.61 2.78 0.00"}}}, "compared": {"each route's highest saddle over the guest on its lowest site, eV": {"by vacancies": {"r²SCAN": 3.6, "PBEsol": 3.3, "RPBE": 3.23, "optB86b-vdW": 3.28}}}, "run_times": ["r²SCAN relaxation of the perfect supercell, in our DFT code (96 atoms): 105 s on 16 vCPUs (AMD EPYC).", "r²SCAN single points at the full cutoff, on the fine mesh with a search for lower electronic states, and on the coarse mesh, in our DFT code (96 atoms): 1,167 s on 32 vCPUs (AMD EPYC).", "single points in PBEsol, RPBE, optB86b-vdW, in our DFT code (96 atoms): 333 s on 8 vCPUs (AMD EPYC).", "relaxations of a reference crystal or molecule in each functional, in our DFT code, 4 runs (2 atoms): 6 to 14 s each on 8 vCPUs (AMD EPYC).", "a search for single sites' forms with the learned potential PET-MAD-S 1.6, which only proposes structures (96 atoms): 44 s on 4 vCPUs (Intel Xeon).", "r²SCAN relaxations of one site, in our DFT code (96 atoms): 154 s on 8 vCPUs (AMD EPYC 9755).", "r²SCAN single points at the full cutoff, on the fine mesh with a search for lower electronic states, and on the coarse mesh, in our DFT code (96 atoms): 58 s on one H100.", "single points in PBEsol, RPBE, optB86b-vdW, in our DFT code (96 atoms): 20 s on one H100."]}